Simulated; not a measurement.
{"what": "The passage of one H₂ molecule from the gas through graphene with a ten-atom hole (two fused rings) whose 8 rim atoms each carry one H.", "series": ["Gases through graphene with a ten-atom hole (two fused rings) whose 8 rim atoms each carry one H (the gas changes)", "H₂ through openings in graphene (the opening changes)", "H₂ through sheets with a ten-atom hole (two fused rings) whose 8 rim atoms each carry one H (the sheet changes)"], "method": "Plane-wave PAW DFT in VASP 6.6.1, with Gaussian smearing of 0.05 eV, and a correction of the energy for the cell's dipole. Structures, and every value that names no other method, are from r²SCAN+rVV10 on a shifted 2×2 k-mesh, at its own lattice constant. Structures, paths and vibrations are on quicker settings (450 eV, coarser grids and softer datasets), and the values under energies are single points at 500 eV. At each minimum and top the next lower total moment was tried too. So was the next higher, if the free guest and the empty sheet have that much, if moments were opposed, or if the gap for turning a spin was under 1.2 eV. Where a low-lying state had two or more unpaired electrons on separate atoms, one start with those opposed was tried as well. The values of HSE06+D3(BJ), rev-vdW-DF2, RPBE+D3(0) are single points at those structures, from r²SCAN+rVV10's lowest spin state and any of another total within 0.4 eV, and not their own minima or saddles. D3 is added by the library dftd3, with no three-body term. Each value under energies includes the change that r²SCAN+rVV10 gave on a shifted 4×4 k-mesh. The periodic cell is neutral, with one guest, and the sheet free-standing, with no substrate or field. Spin is collinear, with no spin–orbit coupling. Energies are static, with no zero-point or thermal terms, except where they say so.", "search": "The learned potential PET-MAD-S 1.6 proposed the structures. It relaxed the gas from 36 random places and turns within the sheet, each at a fixed height and within 3.3 Å of the defect's middle, and from ten above it. From 2 of the lowest of those in which the gas and the sheet stayed whole, it pulled the gas out to both sides, which gave 2 whole ways through. r²SCAN+rVV10 followed the lowest from end to end, by our own optimiser: each image was relaxed across the path, with a spring to its proposed place, and the saddles of any highest humps were then converged with no spring. A saddle's order was tested only in the gas's own vibrations. Minima were relaxed in r²SCAN+rVV10 with every atom free and the cell fixed. No way was tried on which the gas comes out in pieces or changes atoms with the sheet, and reactions weren't searched for, so a lower route or minimum may exist.", "lab_check": "This kind missed four of its five marks against measurements, in r²SCAN+rVV10, one of them only for want of two rates. The barriers out of bilayer silica's cage for Ar, Kr and Xe are 1% under, 11% over and 22% over those that we infer from release temperatures on Ru (Zhong et al., Adv. Funct. Mater. 29, 1806583), so their rise from Ar to Xe is 57% too steep. Ten wells on graphene are 19% deeper in all than values scaled from graphite's, and neon's twice as deep. Three wells' heights are within 4%. Of twelve measured limits on rates through perfect sheets, ten are met, and for two we have no rate. We found no measured barrier for a known vacancy, boundary or hole, so those are unchecked.", "known_errors": "The search can miss a lower path or minimum. Eight random cases were searched again, harder and from another seed: seven gave the same within 2 meV, and one a top 16% higher. In cells 1.8 times as large, three cases on graphene and h-BN had tops and wells within 7%. The other functionals are at the main one's lattice constant, so part of their spread is strain. In graphene and h-BN, RPBE gains about 0.8 eV for each Å by which the sheet's bonds lengthen in all, which can be most of a low barrier, and rev-vdW-DF2 a third of that. On the chalcogenides that turns the relaxations' noise into up to 0.01 eV, or all of helium's well. ", "definitions": "Energies count from the free, relaxed gas and the empty sheet, unless they say otherwise. The path runs from above the sheet to below it. A height is that of the gas's centre of mass over the sheet's middle plane, as that lies about the opening. A well is a minimum in which the gas is whole, and none of its atoms lies within 1.2 times their covalent radii's sum of one of the sheet's. A minimum that fails that test counts as bonded, but for a noble gas's. The energy that is simply called the well's is that of the lowest before the path's first hump, or where the faces are alike, of any deeper one after its last, whose mirror image would come first. One within the opening is any between the first and last humps, and can lie outside the sheet. The contacts are the shortest, and the tightest for the atoms' covalent radii, and needn't be whole shells. An element's widening is the mean move, away from the gas and within the sheet's plane, of its atom that is nearest to the gas and any up to 0.3 Å further. A tilt is the angle of the molecule's axis from the upward normal.", "empty_sheet": {"cell": "C86H8", "lattice_constant_A": 2.456, "faces_are_alike": true, "widest_straight_channel_radius_to_the_nuclei_A": 2.15, "buckling_A": 0.02, "cell_moment_muB": 0, "about": "This is the lowest form that was found from starts near the plain cut. One whose atoms have hopped to other sites could be lower.", "largest_move_as_the_opening_relaxed_A": 0.33}, "free_gas": {"bonds_A": ["H–H 0.742"], "moment_muB": 0}, "energies": {"top_over_the_free_gas_eV": {"r²SCAN+rVV10": 0.064, "HSE06+D3(BJ)": 0.074, "rev-vdW-DF2": 0.03, "RPBE+D3(0)": -0.099}, "well_over_the_free_gas_eV": {"r²SCAN+rVV10": -0.053, "HSE06+D3(BJ)": -0.073, "rev-vdW-DF2": -0.061, "RPBE+D3(0)": -0.086}, "top_over_the_well_eV": {"r²SCAN+rVV10": 0.117, "HSE06+D3(BJ)": 0.148, "rev-vdW-DF2": 0.091, "RPBE+D3(0)": -0.013}}, "agreement": {"top_over_the_free_gas": "The 4 functionals span 0.17 eV (270% of r²SCAN+rVV10's value), and differ in sign.", "well_over_the_free_gas": "The 4 functionals span 0.033 eV (62% of r²SCAN+rVV10's value), and agree on the sign.", "note": "At the top the sheet's bonds are 0.17 Å longer in all than when it is empty. By a fit across our cases, that alone lowers RPBE+D3(0)'s value by about 0.1 eV, as the sheet isn't at its own lattice constant, so the spread here isn't that of the fully relaxed methods."}, "the_gas's_vibrations_per_cm": {"about": "Harmonic, with the sheet held still, and negative where imaginary. Those under about 100 are within the noise.", "free": [4417], "at_the_top": [183, 264, 327, 415, 4391], "along_the_path": -93}, "what_zero_point_energy_would_add_to_the_top_eV": 0.072, "rates": {"about": "Passages a second through one opening, from the gas at 1 bar, by harmonic transition-state theory with no tunnelling: the prefactor times exp(−top/kT). The prefactor has the ideal gas's free energy, and its vibrations and zero-point energy, free and at the top, with the sheet held still and soft or imaginary modes taken as at least 50 cm⁻¹. It counts one saddle, however many alike there are, and assumes that the opening is empty, so it's rough, by a factor of ten or more. A method whose rate would exceed that at which the gas arrives at the channel is left out.", "at_25_C": {"the_gas's_entropy_J_per_mol_K": 130, "log10_of_arrivals_per_s": 9.2, "log10_of_the_prefactor_per_s": 6.8, "log10_of_the_rate_per_s": {"r²SCAN+rVV10": 5.7, "HSE06+D3(BJ)": 5.6, "rev-vdW-DF2": 6.3, "RPBE+D3(0)": 8.5}, "spread_in_decades": 2.9}, "at_400_C": {"the_gas's_entropy_J_per_mol_K": 154, "log10_of_arrivals_per_s": 9.0, "log10_of_the_prefactor_per_s": 7.5, "log10_of_the_rate_per_s": {"r²SCAN+rVV10": 7.0, "HSE06+D3(BJ)": 6.9, "rev-vdW-DF2": 7.2, "RPBE+D3(0)": 8.2}, "spread_in_decades": 1.3}}, "well_before_the_top": {"height_A": 1.96, "from_the_axis_A": 0.17, "tilt_degrees": 79, "own_bonds_A": ["H–H 0.744"], "closest_contacts_A": ["H to H 2.66", "H to H 2.69", "H to H 2.72", "H to H 2.91", "H to C 3.37", "H to C 3.41"], "bader_charge_e": 0.0, "largest_move_of_a_sheet_atom_A": 0.08, "cell_moment_muB": 0}, "top_of_the_path": {"height_A": -0.02, "from_the_axis_A": 0.01, "tilt_degrees": 37, "own_bonds_A": ["H–H 0.743"], "closest_contacts_A": ["H to H 2.23", "H to H 2.23", "H to H 2.23", "H to H 2.23", "H to H 2.40", "H to H 2.41"], "bader_charge_e": 0.0, "widening_A": {"H": 0.05}, "largest_move_of_a_sheet_atom_A": 0.67, "cell_moment_muB": 0, "energy_of_deforming_the_sheet_alone_eV": 0.04}, "path": {"about": "In r²SCAN+rVV10 on the quicker settings and the coarser mesh, with the smearing's entropy. Here energies count from the first image, in which the gas is already near the sheet, at about -0.02 eV from the free gas. The images include the saddles that were climbed. The others are only roughly relaxed, on springs, and can lie a few per cent over those. Of two humps that mirror each other only one was climbed.", "images_height_A": [3.23, 2.94, 2.66, 2.37, 2.08, 1.79, 1.51, 1.23, 0.97, 0.72, 0.47, -0.02, -0.06, -0.05, -0.44, -0.56, -0.7, -0.94, -1.23, -1.5, -1.79, -2.08, -2.37, -2.66, -2.94, -3.23], "images_eV": [0.0, -0.01, -0.01, -0.02, -0.02, -0.02, -0.01, 0.01, 0.04, 0.06, 0.07, 0.08, 0.08, 0.08, 0.07, 0.08, 0.07, 0.05, 0.01, -0.01, -0.02, -0.02, -0.02, -0.01, -0.01, 0.0], "images_tilt_degrees": [69, 69, 69, 69, 69, 69, 67, 64, 52, 39, 34, 37, 41, 38, 35, 35, 32, 54, 59, 67, 67, 67, 67, 67, 67, 67], "saddles": [{"height_A": -0.02, "eV": 0.08}, {"height_A": -0.05, "eV": 0.08}]}, "structures": {"about": "Cartesian positions in Å, from r²SCAN+rVV10, of the guest and then of 30 of the sheet's atoms about its way.", "cell": [[14.736, 8.508, 0.0], [-14.736, 8.508, 0.0], [0.0, 0.0, 14.0]], "empty": ["C 3.09 -1.78 -0.01", "C 3.11 -0.38 -0.01", "C 4.28 0.34 -0.01", "C -4.32 2.49 0.00", "C -3.09 1.78 0.01", "C -1.88 2.50 0.01", "C -1.85 3.88 0.00", "C -0.60 4.61 0.00", "C 0.62 3.96 0.00", "C 3.12 2.51 0.00", "C 4.29 1.79 0.00", "C 1.84 4.62 0.00", "C -3.09 -3.90 0.00", "C -1.84 -4.62 0.00", "C -0.62 -3.96 0.00", "C 0.60 -4.61 0.00", "C 1.85 -3.88 0.00", "C 1.88 -2.50 -0.01", "C -4.29 -1.79 0.00", "C -3.12 -2.51 0.00", "C -4.28 -0.34 0.01", "C -3.11 0.38 0.01", "H -0.62 -2.88 0.00", "H -2.19 -1.97 0.01", "H -2.14 -0.12 0.01", "H -0.97 1.91 0.01", "H 0.62 2.88 0.00", "H 2.19 1.97 0.00", "H 2.14 0.12 -0.01", "H 0.97 -1.91 -0.01"], "well_before_the_top": ["H 0.15 -0.44 2.01", "H -0.30 0.14 1.87", "C 3.09 -1.78 -0.01", "C 3.11 -0.38 -0.02", "C 4.28 0.34 0.00", "C -4.32 2.49 -0.01", "C -3.09 1.78 -0.03", "C -1.89 2.50 -0.04", "C -1.85 3.88 -0.02", "C -0.60 4.61 -0.01", "C 0.62 3.96 0.00", "C 3.12 2.51 0.01", "C 4.29 1.79 0.00", "C 1.84 4.62 0.00", "C -3.09 -3.90 0.01", "C -1.84 -4.62 0.01", "C -0.62 -3.96 0.01", "C 0.60 -4.61 0.00", "C 1.85 -3.88 0.00", "C 1.88 -2.50 -0.02", "C -4.29 -1.79 0.00", "C -3.12 -2.51 0.01", "C -4.28 -0.34 -0.02", "C -3.11 0.38 -0.04", "H -0.62 -2.88 0.02", "H -2.19 -1.97 0.02", "H -2.15 -0.12 -0.07", "H -0.97 1.91 -0.07", "H 0.62 2.88 0.00", "H 2.19 1.97 0.02", "H 2.14 0.12 -0.04", "H 0.97 -1.91 -0.05"], "top_of_the_path": ["H -0.20 0.11 -0.32", "H 0.18 -0.10 0.28", "C 3.11 -1.79 -0.47", "C 3.13 -0.39 -0.52", "C 4.29 0.34 -0.34", "C -4.33 2.50 0.29", "C -3.11 1.79 0.47", "C -1.90 2.51 0.52", "C -1.86 3.89 0.34", "C -0.60 4.61 0.24", "C 0.61 3.95 0.17", "C 3.12 2.51 -0.16", "C 4.30 1.79 -0.23", "C 1.83 4.61 0.06", "C -3.08 -3.89 0.05", "C -1.83 -4.61 -0.06", "C -0.61 -3.95 -0.17", "C 0.60 -4.61 -0.24", "C 1.86 -3.89 -0.35", "C 1.90 -2.51 -0.52", "C -4.30 -1.79 0.23", "C -3.12 -2.50 0.16", "C -4.29 -0.34 0.34", "C -3.13 0.39 0.52", "H -0.61 -2.87 -0.21", "H -2.18 -1.96 0.19", "H -2.19 -0.12 0.68", "H -0.99 1.95 0.68", "H 0.61 2.87 0.20", "H 2.18 1.96 -0.19", "H 2.19 0.12 -0.68", "H 0.99 -1.95 -0.68"]}, "run_times": ["r²SCAN+rVV10 relaxations of the perfect sheet's unit in VASP, at eight lattice constants (2 atoms): 292 s on 8 vCPUs (AMD EPYC).", "starting structures, relaxed by the learned potential PET-MAD-S 1.6, 2 runs (94 atoms): 113 to 251 s each on 4 vCPUs (AMD EPYC).", "r²SCAN+rVV10 relaxation in VASP, with any trials of other spin states, 7 runs (94 to 96 atoms): 1,647 to 9,699 s each on 16 vCPUs (AMD EPYC, Intel Xeon).", "r²SCAN+rVV10 relaxation in VASP, with any trials of other spin states (2 atoms): 126 s on 8 vCPUs (AMD EPYC).", "a search for resting places and paths, by the learned potential PET-MAD-S 1.6 (96 atoms): 423 s on 8 vCPUs (AMD EPYC).", "r²SCAN+rVV10 relaxation of one image across its path, in VASP, 58 runs (96 atoms): 313 to 3,439 s each on 16 vCPUs (AMD EPYC, Intel Xeon).", "r²SCAN+rVV10 search for a saddle in VASP, with the guest's vibrations and any trials of other spin states there, 4 runs (96 atoms): 5,178 to 14,220 s each on 16 vCPUs (AMD EPYC).", "r²SCAN+rVV10 search for a saddle in VASP, which didn't settle (96 atoms): 6,877 s on 16 vCPUs (AMD EPYC).", "single points in VASP, with any trials of other spin states, by r²SCAN+rVV10, rev-vdW-DF2, RPBE+D3(0), 3 runs (94 to 96 atoms): 5,567 to 10,741 s each on 16 vCPUs (AMD EPYC).", "single points in VASP, with any trials of other spin states, by r²SCAN+rVV10, HSE06+D3(BJ), 3 runs (94 to 96 atoms): 3,631 to 5,492 s each on 32 vCPUs (AMD EPYC).", "single points in VASP, with any trials of other spin states, by r²SCAN+rVV10 (94 atoms): 2,405 s on 16 vCPUs (Intel Xeon).", "the guest's vibrations by finite differences, in r²SCAN+rVV10, in VASP (2 atoms): 444 s on 8 vCPUs (Intel Xeon).", "single points in VASP, with any trials of other spin states, by r²SCAN+rVV10, rev-vdW-DF2, RPBE+D3(0) (2 atoms): 203 s on 8 vCPUs (Intel Xeon).", "single points in VASP, with any trials of other spin states, by r²SCAN+rVV10, HSE06+D3(BJ) (2 atoms): 142 s on 8 vCPUs (Intel Xeon).", "single points in VASP, with any trials of other spin states, by r²SCAN+rVV10 (2 atoms): 59 s on 8 vCPUs (Intel Xeon)."]}